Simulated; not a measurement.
{"formula": "La6YAl2", "space_group": "C2/m", "property": "orbital make-up of the electronic states", "method": {"name": "r²SCAN, with Löwdin's projections of the states", "program": "our DFT code", "known_error": "In our tests on 61 crystals, our DFT code and VASP agreed within 0.05 eV on a centre and 1 point on a share nine times in ten, but another choice of orbitals often changes a share by 10 to 60% of itself, and typically moves a centre by 0.1 eV, or by 0.3 for an early metal's d and 0.7 for a metal's p."}, "notes": ["Our DFT code projects the states on free atoms' orbitals, made orthogonal by Löwdin's method, and our own script averages over energy, so counts and shares are approximate."], "caution": "The crystal's structure or ground state is in some doubt; see the notes after the results.", "values": {"filled_shells": null, "shares_at_the_fermi_level_percent": null}, "structure": {"cell": {"a": 13.381, "b": 3.853, "c": 12.123, "beta": 108.16}, "sites": [["La", "4i", 0.0338, 0, 0.3287], ["La", "4i", 0.3049, 0, 0.3957], ["La", "4i", 0.3199, 0, 0.1243], ["Y", "2a", 0, 0, 0], ["Al", "4i", 0.3548, 0, 0.8182]], "relaxed_in": "r²SCAN", "starting_structure": "a calculated one from the Alexandria database"}, "ground_state": {"method": "r²SCAN", "program": "our DFT code", "energy_above_hull_meV_per_atom": 46, "magnetic_order": "antiferromagnetic", "kind_of_order_is_decided_in_this_method": false}, "notes_on_the_results": {"notes": ["A run for this analysis departs from the ground state's: a moment differs by 0.17 μB. So one of the two isn't converged, or they are in different states. For that reason its figures, which follow, don't count as the crystal's values. Filled states per atom, of the shells that this analysis covers, with their centre, and in brackets their mean energies around the 10% and the 90% mark: La 5d, 2.3 electrons at −1.07 eV (−2.79 to −0.21); La 4f, 0.1 electrons at −0.68 eV (−1.96 to −0.10); Y 4d, 1.9 electrons at −1.29 eV (−3.97 to −0.22); Al 3p, 2.0 electrons at −1.55 eV (−2.67 to −0.45). Energies are from the Fermi level, and states are counted down to −12 eV, or −17 for La 5d, Y 4d and Al 3p. A shell may have gaps between its marks, and a little weight in a distant band can pull either one far out. The d shells of La and Y are wide enough to take in part of their neighbours' states, so their counts can be too high. The f shell of La is empty in the free atom, so what is counted in it is mixed in from other states, and depends much on the projection.", "A run for this analysis departs from the ground state's: a moment differs by 0.17 μB. So one of the two isn't converged, or they are in different states. For that reason its figures, which follow, don't count as the crystal's values. States at the Fermi level, per eV and per atom of each element: La 5d 0.809, La 4f 0.102, Y 4d 0.743 and Al 3p 0.384. So the states there are 62% La 5d, 8% La 4f, 10% Y 4d, 10% Al 3p and 10% in other orbitals. The d shells of La and Y are wide enough to take in part of their neighbours' states, so their shares can be too high. The f shell of La is empty in the free atom, so its share depends much on the projection. All the states, of both spins, per eV and atom: 0.864 at the Fermi level. Below it they average 1.163 over 0.3 eV and 1.115 over 1.5 eV, and above it 1.193 and 1.504. Within 1.5 eV of the Fermi level, and averaged over about 0.1 eV, that density is highest (2.10) at the upper end of that range. It is lowest (0.86) at the Fermi level.", "The remaining notes are on the crystal's structure and ground state.", "The magnetic order is undecided, since the lowest states are too close to rank with confidence. DFT often gives a metal weak moments that the real one lacks, so this one's may not be real."]}, "run_times": {"this_property": ["Our DFT code, r²SCAN single point with density of states, 4 runs (18 atoms, 18×18×18 k-mesh for the density of states, spin-polarised): from 25 min (10×10×10 k-mesh) to 45 min (15×15×15 k-mesh) on 32 vCPUs (AMD EPYC), summing to 2.3 h."]}}